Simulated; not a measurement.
{"formula": "AlN", "space_group": "P6_3mc", "property": "relaxed structure and ground state", "method": {"name": "revPBE+D3", "program": "dft", "in_general": "The crystal is relaxed with density functional theory in a plane-wave PAW code, using revPBE+D3, with spin. That is revPBE, a GGA functional, with the D3(BJ) correction for dispersion forces. DFT starts from a learned potential's guess (PET-MAD or PET-OMat) where that lies near the starting structure, and from the starting structure too where the guess goes far. A few collinear magnetic orders are tried wherever a moment survives, and the relaxation keeps the starting symmetry unless such an order lowers it. All this is at 0 K, for perfectly ordered crystals, without zero-point energy, spin–orbit coupling or a Hubbard U."}, "structure": {"cell": {"a": 3.102, "c": 4.964}, "sites": [["Al", "2b", "1/3", "2/3", 0], ["N", "2b", "1/3", "2/3", 0.382]], "relaxed_in": "revPBE+D3", "starting_structure": "a measured one from the Crystallography Open Database", "before_relaxation": {"space_group": "P6_3mc", "cell": {"a": 3.111, "c": 4.978}, "sites": [["Al", "2b", "1/3", "2/3", 0], ["N", "2b", "1/3", "2/3", 0.385]]}}, "values": {"volume_Å3_per_atom": 10.34, "density_g_per_cm3": 3.29, "formation_energy_eV_per_atom": -1.416, "band_gap_eV": 4.3, "least_direct_gap_eV": 4.3, "magnetic_order": "none"}, "measured": ["Measured at an unlisted temperature: a = 3.111 Å and c = 4.978 Å (Wyckoff, Crystal Structures, volume 1, 1963; COD 9008860). The relaxed volume is 0.9% smaller. In the measured cell, the relaxed fractional coordinates put every atom within 0.01 Å of its measured place."], "notes_on_the_results": {"notes": ["Relaxed AlN: space group P6_3mc, 4 atoms in the primitive cell, 10.34 Å³ per atom, 3.29 g/cm³", "Neighbours: Al has 4 N (3 at 1.88 and 1 at 1.90 Å) [AlN₄ tetrahedron]. N has 4 Al (3 at 1.88 and 1 at 1.90 Å). The shortest Al–Al distance is 3.06 Å.", "Formation energy: −1.416 eV per atom, from fcc Al (space group Fm-3m) and N₂ molecules.", "Magnetism: no moments survive from a start with parallel spins.", "Band gap (revPBE+D3): 4.30 eV, direct, at Γ."]}, "run_times": {"this_calculation": ["revPBE+D3 single point, 2 runs (4 atoms): 1 s (1,152 k-points) and 2 s (320 k-points, spin-polarised) on 4 vCPUs (Intel Xeon).", "revPBE+D3 relaxation (4 atoms, 320 k-points, 4 steps): 2 s on 4 vCPUs (Intel Xeon).", "revPBE+D3 single point with band energies, 2 runs (4 atoms, 320 k-points): 1 s (bands at 3 k-points) and 3 s (bands at 129 k-points) on 4 vCPUs (Intel Xeon).", "s-dftd3, D3 dispersion energies at several volumes (4 atoms): 1 s on 4 vCPUs (AMD EPYC).", "Together these used 40 vCPU-seconds."]}}